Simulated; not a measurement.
{"molecule": "SbH2(NEt2)", "what": "The cross section and rate for the ionisation of (diethylamido)dihydridoantimony by electrons, with its polarisability, in the gas", "formula": "C4H12NSb", "ligands": {"NEt2": "diethylamido"}, "about": "Each species is calculated as one molecule in vacuum, in its lowest form found. Molecules are chosen to fill series, and some have never been made.", "series": ["The ions of MH2(NEt2), in the gas", "The ions of Sb(NEt2)X2, in the gas", "The ions of SbH2X, in the gas"], "method": {"structure": "The lowest form found of the neutral, a singlet, from starts that the learned potential OrbMol-v2 proposed. It was relaxed in ωB97X-D3(BJ), in PySCF.", "cross_section": "The binary-encounter-Bethe (BEB) model of Kim and Rudd (Phys. Rev. A 50, 3954), a formula with no fitted constant, on the binding and kinetic energies of Hartree–Fock orbitals from PySCF 2.15.1. Those are in def2-TZVP. The level with the largest share (63%) of the orbital that ωB97X-D3(BJ)'s ion lacks is moved to ωB97M-V's vertical ionisation energy, as is any that lies above that, and the others keep Hartree–Fock's energies, which are often too deep. The rates depend strongly on those levels, so they're rougher than the peak. It's the total over all the ions that a collision gives, but leaves out excitation followed by autoionisation. Orbitals of like energies are listed together. Atoms beyond Ne have that basis uncontracted, and SBKJC core potentials, after Huo and Kim (Chem. Phys. Lett. 319, 576). Ionisation from those cores is left out.", "on_G₀W₀'s_levels": "The same sum, on ωB97X-D3(BJ)'s orbitals in that basis, with their binding energies from PySCF's G₀W₀ (density-fitted, by analytic continuation), and with no level moved. Each estimates a band of the photoelectron spectrum, without spin–orbit coupling, though beyond about 20 eV a real band often breaks up into satellites. Levels that DFT puts deeper than 40 eV only keep DFT's energies, and are marked so. A level's make-up is Löwdin's, in the free atoms' orbitals.", "dipole_and_polarisability": "ωB97M-V without its VV10 term, in PySCF, with all electrons in x2c-TZVPPall and diffuse functions. The polarisability is the electronic part alone, from the dipole in small static fields."}, "checks_against_measurements": ["On 13 measured peak cross sections of main-group molecules (etchants, CO2 and halides of Si, Ga, Ge and Sn), BEB on Hartree–Fock's levels is off by a mean of 1.54 Å² (20.6%), and it misses the limits that were set beforehand (20% in values, 50% in their differences, and 85% of those with the right sign). Its mean signed error is -9.8%, and its largest is 3.71 Å². Its differences between related molecules are 38% off, and 10 of the 11 that are clearly not zero have the right sign. On those 13, BEB on G₀W₀'s levels is off by 22.7%, and misses the limits too. On 7 more (alcohols, oxides of nitrogen and C2H2), which are too few to judge, the two are off by 12.5% and 20.6%, or 16.1% and 19.5% with a rough value for SiMe4.", "The rates, and the cross sections away from the peak, aren't checked.", "On 240 measured photoelectron bands up to 20 eV, of 50 small closed-shell molecules with no metal (matched in order), G₀W₀ is off by a mean of 0.24 eV (1.6%) and at most 1.0 eV, which passes the limit of 3% that was set beforehand. On 58 measured first bands of closed shells, many with heavy atoms, G₀W₀ is off by a mean of 0.15 eV (1.3%) and at most 0.5 eV, which passes the limit of 3% that was set beforehand. Radicals' aren't checked.", "On 16 measured polarisabilities (of hydrides, halides, three metallocenes and OsO4), ωB97M-V is off by a mean of 0.31 Å³ (3.6%), which passes the limit of 6% that was set beforehand, as do its trends. It had no case like this one, so this counts as unchecked."], "vertical_ionisation_energy_eV": {"ωB97M-V": 8.02, "PBE0-D3(BJ)": 7.86, "r²SCAN-D4": 7.78, "B2GP-PLYP-D3(BJ)": 8.02, "CCSD(T)": 8.11}, "Hartree–Fock_orbitals_[binding_eV,kinetic_eV,electrons]": [[9.2, 28.2, 2, "moved to the ionisation energy"], [9.7, 27.0, 2], [12.0, 28.6, 2], [12.5, 21.2, 2], [13.0, 32.2, 2], [13.5, 30.5, 2], [13.9, 29.7, 2], [14.5, 29.5, 4], [15.4, 29.5, 2], [16.7, 26.1, 4], [17.3, 26.0, 2], [19.4, 22.0, 2], [22.0, 27.8, 2], [23.0, 35.6, 2], [26.1, 38.1, 2], [27.9, 36.1, 2], [32.4, 44.4, 2], [305.7, 435.9, 8], [422.8, 601.9, 2]], "BEB_cross_section_Å²": {"10 eV": 0.532, "12 eV": 1.31, "15 eV": 3.16, "20 eV": 7.16, "30 eV": 13.0, "50 eV": 17.5, "70 eV": 18.3, "100 eV": 17.5, "200 eV": 13.6, "500 eV": 7.84, "1000 eV": 4.71}, "its_peak": {"eV": 70, "Å²": 18.3}, "BEB_rate_coefficient_for_Maxwellian_electrons_m³_per_s": {"kT = 2 eV": {"value": 7.5e-16, "with_the_methods'_highest_and_lowest_ionisation_energies": [7.2e-16, 8.3e-16]}, "kT = 3 eV": {"value": 4.8e-15, "with_the_methods'_highest_and_lowest_ionisation_energies": [4.7e-15, 5.2e-15]}, "kT = 5 eV": {"value": 2.8e-14, "with_the_methods'_highest_and_lowest_ionisation_energies": [2.7e-14, 2.9e-14]}, "kT = 10 eV": {"value": 1.3e-13, "with_the_methods'_highest_and_lowest_ionisation_energies": [1.3e-13, 1.4e-13]}}, "on_G₀W₀'s_levels": {"G₀W₀_levels_[binding_eV,kinetic_eV,electrons,make-up]": [[8.3, 41.6, 2, "66% N 2p"], [9.5, 16.1, 2, "60% Sb 5p"], [11.4, 30.3, 2, "35% H 1s, 23% C 2p"], [12.0, 25.4, 2, "50% H 1s, 32% C 2p"], [12.2, 28.4, 2, "37% H 1s, 35% C 2p"], [12.7, 29.8, 2, "52% C 2p, 35% H 1s"], [13.1, 30.2, 2, "57% C 2p, 37% H 1s"], [13.6, 30.2, 4, "56% C 2p, 29% H 1s"], [14.4, 30.2, 2, "60% C 2p, 24% H 1s"], [15.5, 26.7, 4, "58% C 2p, 24% H 1s"], [16.0, 26.6, 2, "53% C 2p, 23% H 1s"], [17.7, 26.8, 2, "32% H 1s, 24% Sb 5s"], [19.6, 23.7, 2, "26% Sb 5s, 25% H 1s"], [20.6, 36.4, 2, "36% C 2s, 32% H 1s"], [22.9, 38.9, 2, "43% C 2s, 27% H 1s"], [24.3, 37.0, 2, "58% C 2s, 25% H 1s"], [27.5, 44.8, 2, "40% N 2s, 29% C 2s"], [279.7, 435.5, 8, "99% C 1s", "DFT's"], [391.7, 601.4, 2, "100% N 1s", "DFT's"]], "BEB_cross_section_Å²": {"10 eV": 0.405, "12 eV": 1.25, "15 eV": 3.62, "20 eV": 8.24, "30 eV": 14.7, "50 eV": 19.4, "70 eV": 20.0, "100 eV": 19.1, "200 eV": 14.7, "500 eV": 8.44, "1000 eV": 5.07}, "its_peak": {"eV": 68, "Å²": 20.1}, "BEB_rate_coefficient_for_Maxwellian_electrons_m³_per_s": {"kT = 2 eV": 7.2e-16, "kT = 3 eV": 5.1e-15, "kT = 5 eV": 3.1e-14, "kT = 10 eV": 1.5e-13}, "agreement": "Its first level, at 8.34 eV, is 4% above ωB97M-V's vertical ionisation energy. Its peak is 10% above that on Hartree–Fock's levels, and its rate at kT = 3 eV is 6% above theirs."}, "in_ωB97M-V": {"dipole_moment_D": 0.71, "mean_polarisability_Å³": 15.3}, "atoms_in_ωB97X-D3(BJ)_Å": "Sb 0.000 0.000 0.000; H 0.787 -0.940 1.184; H 1.302 -0.239 -1.094; C -2.150 -0.403 -2.789; C -2.394 -0.949 -1.380; N -1.215 -1.464 -0.687; C -0.637 -2.650 -1.313; C 0.248 -3.453 -0.370; H -3.085 -0.024 -3.232; H -1.751 -1.179 -3.462; H -1.426 0.430 -2.769; H -2.839 -0.156 -0.755; H -3.145 -1.760 -1.425; H -1.479 -3.288 -1.639; H -0.061 -2.403 -2.230; H -0.289 -3.687 0.562; H 1.166 -2.906 -0.106; H 0.552 -4.398 -0.848", "run_times": ["ωB97X-D3(BJ) relaxations of a neutral species, with its vibrations, and its single points in four functionals and with spin–orbit coupling, and its ions at that structure, its Hartree–Fock orbitals and its dipole in small fields, in PySCF (18 atoms): 489 s on 8 vCPUs (AMD EPYC).", "ωB97X-D3(BJ) single points of a neutral and its cation, with the neutral's Hartree–Fock orbitals and G0W0 levels, in PySCF (18 atoms): 67 s on 8 vCPUs (Intel Xeon)."]}